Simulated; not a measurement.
{"formula": "Si", "space_group": "P6_3/mmc", "property": "point defect", "of": {"defect": "Ga on Si's site"}, "method": {"name": "r²SCAN supercell at one k-point, searched from several starting structures in PBEsol, corrected for its size, and set against HSE06's band edges", "program": "VASP 6.6.1, with our DFT code for the band edges and the permittivity, and pydefect 0.10.1 for the correction", "known_error": "Twenty-four acceptors' levels were 0.26 eV from measured ones on average, and mostly too deep; formation energies were 0.5 eV off for Schottky and Frenkel pairs, nearly all in halides, and a like calculation of neutral oxygen vacancies was 0.8 eV off."}, "notes": ["Charges from +1 to −1 were calculated, in a supercell of 48 atoms whose images lie 9.9 Å apart. There, at one mean-value k-point, away from Γ, VASP relaxed six defect structures with PBEsol, and then, with r²SCAN, the best at each charge that the defect held. A relaxation stops, often at its first step in the second functional, once it is predicted to gain under 4 meV more in the first or 8 meV in the second, and that gain is counted. One that runs out of steps may have up to 50 meV left. The size correction (after Kumagai and Oba) uses a static permittivity of 11.4 to 12.3 by axis.", "Only the nearest neighbours are listed, so longer bonds may be left out."], "caution": "The crystal's structure or ground state is in some doubt; see the notes after the results.", "values": {"host_band_gap_eV": 0.97, "stable_charges": [0, -1], "transition_levels": [{"charges": "0/-1", "above_valence_band_eV": 0.04, "below_conduction_band_eV": 0.93, "kind": "shallow acceptor"}], "formation_energy_with_fermi_level_at_valence_band_top_eV": {"0": 0.77, "-1": 0.81}, "formation_energy_with_fermi_level_in_mid_gap_eV": 0.32, "growth_for_these_energies": {"favours_the_defect": "most", "chemical_potentials_from_elements_at_0_K_eV": {"Ga": 0.0, "Si": 0.0}, "in_equilibrium_with": ["the phases into which the crystal would decompose, in its place", "elemental Ga"]}}, "measured": ["Measured on Si (Fd-3m): defect level above the valence band 71 meV (for Ga, acceptor, ground state).", "Measured on Si (diamond, Fd-3m): defect level above the valence band 72 meV (for Ga, acceptor, substitutional).", "Measured on Si (Fd-3m): defect level above the valence band 0.07 eV (for Ga, 298 K, acceptor).", "Measured on Si (Fd-3m): defect level above the valence band 0.0723 eV (for Ga, acceptor, optical ionisation energy).", "Measured on Si (Fd-3m): defect level above the valence band 0.071 eV (for Ga, acceptor, substitutional)."], "structure": {"cell": {"a": 3.833, "c": 6.341}, "sites": [["Si", "4f", "1/3", "2/3", 0.0631]], "relaxed_in": "r²SCAN", "starting_structure": "a calculated one from the Materials Project"}, "ground_state": {"method": "r²SCAN", "program": "our DFT code", "energy_above_hull_meV_per_atom": 13, "magnetic_order": "none"}, "notes_on_the_results": {"notes": ["Aligned by the mean electrostatic potential, HSE06's valence-band top lies 0.26 eV below r²SCAN's, and its conduction-band bottom 0.09 eV above r²SCAN's, whose gap is 0.62 eV with the supercell's settings. Unless it is said below, a deep level stays put while those edges move, so its depth changes by that edge's shift.", "The level (0/−1) is shallow: no deeper state of its hole was found by a search that began in PBEsol, and a hydrogen-like model with a calculated band mass of 0.39 free-electron masses binds it by roughly 0.039 eV.", "At a charge of −1, it has 4 Si at 2.39 Å, where Si had 4 Si at 2.36 Å.", "These energies put the crystal 13 meV per atom above its competing phases of other formulas, which is within the functional's error, so it is taken as level with them, which narrows the chemical potentials' range or fixes them.", "With the Fermi level less than 0.16 eV below the conduction-band bottom its energy is below zero, so it would form until it had pushed the Fermi level back.", "The remaining notes are on the crystal's structure and ground state.", "Another structure of this formula, a measured one (COD 4104917) in space group Fd-3m, lies 13 meV per atom below the crystal.", "At its size, the gap in r²SCAN is typically 20 to 40% too narrow, by our tests, and can be under half the real one."]}, "run_times": {"this_property": ["Our DFT code, r²SCAN single point (4 atoms, 144 k-points): 10 s on 4 vCPUs (Intel Xeon).", "Our DFT code, HSE06 single point with band energies (4 atoms, 245 k-points, bands at 2 k-points): 12 s on 16 vCPUs (AMD EPYC).", "Our DFT code, r²SCAN single point with band energies (4 atoms, 320 k-points, bands at 4 k-points): 13 s on 4 vCPUs (Intel Xeon).", "Our DFT code, r²SCAN DFPT Γ-point phonons, permittivity and Born charges with their ground state (4 atoms, 320 k-points, 1,568-point k-mesh for the density and further k-points of its own for the field's response): 2.9 min on 4 vCPUs (Intel Xeon).", "pydefect, finite-size charge corrections, 5 runs: 2 s each on 4 vCPUs (AMD EPYC), summing to 10 s.", "Its runs, timed or not, include those on the perfect crystal, and any on an element, but not those behind its hull of competing phases."]}}